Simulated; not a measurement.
{"formula": "Gd3Mg2Au3Al", "space_group": "Amm2", "property": "electric field gradients and quadrupole couplings", "method": {"name": "r²SCAN", "program": "dft", "known_error": "These runs use the DFT code's usual PAW data, as the ground state did."}, "notes": ["The gradients are for atoms at rest. Vzz is the tensor's principal value of largest size. A coupling is the size of eQVzz/h, for the isotope's tabulated quadrupole moment Q (Stone, IAEA, INDC(NDS)-0833, 2021). A site's number counts its element's sites in the structure's order.", "Spin–orbit coupling is left out, which can move the gradients at and beside Gd and Au. In our tests it moved some heavy elements' by next to nothing, and Bi's in Bi₂Se₃ by over half.", "The gradient at Gd1 and Gd2 is less sure than the known error says: in our tests on three metals, Gd's was 0.4 to 1.6 times the measured one.", "The gradients are those of the magnetic state, whose order, uneven filling of the orbitals or slight distortion can give a site a gradient or an asymmetry that the structure's symmetry forbids. Where it makes a site's atoms differ, the largest is given. An NQR line leaves out the hyperfine field of that order, which would split it.", "The remaining notes are on the crystal's structure and ground state.", "r²SCAN can choose the wrong magnetic order in a metal."], "caution": "Some of these results are doubtful; see the notes after them.", "structure": {"cell": {"a": 4.104, "b": 13.126, "c": 7.503}, "sites": [["Gd", "2a", 0, 0, 0], ["Gd", "4d", 0, 0.2058, 0.3716], ["Mg", "4e", 0.5, 0.1201, 0.6985], ["Au", "2a", 0, 0, 0.5637], ["Au", "4e", 0.5, 0.1649, 0.0829], ["Al", "2b", 0.5, 0, 0.3337]], "relaxed_in": "r²SCAN", "starting_structure": "a guess, made by putting other elements into another crystal's structure, and relaxing or resizing it with learned potentials"}, "values": {"sites": {"Gd1": {"Vzz_1e21_V_per_m2": 7.3, "asymmetry": 0.58, "isotope": "155Gd", "quadrupole_coupling_size_MHz": 224, "highest_NQR_line_MHz": 118}, "Gd2": {"Vzz_1e21_V_per_m2": 5.28, "asymmetry": 0.55, "isotope": "155Gd", "quadrupole_coupling_size_MHz": 162, "highest_NQR_line_MHz": 85.2}, "Mg": {"Vzz_1e21_V_per_m2": 0.28, "asymmetry": 0.65, "isotope": "25Mg", "quadrupole_coupling_size_MHz": 1.36, "highest_NQR_line_MHz": 0.381}, "Au1": {"Vzz_1e21_V_per_m2": -5.97, "asymmetry": 0.09, "Vzz_axis": "along c", "isotope": "197Au", "quadrupole_coupling_size_MHz": 79.0, "highest_NQR_line_MHz": 39.5}, "Au2": {"Vzz_1e21_V_per_m2": 23.8, "asymmetry": 0.49, "Vzz_axis": "along a", "isotope": "197Au", "quadrupole_coupling_size_MHz": 315, "highest_NQR_line_MHz": 164}, "Al": {"Vzz_1e21_V_per_m2": -0.45, "asymmetry": 0.06, "isotope": "27Al", "quadrupole_coupling_size_MHz": 1.6, "highest_NQR_line_MHz": 0.48}}}, "ground_state": {"method": "r²SCAN", "program": "dft", "energy_above_hull_meV_per_atom": 0, "magnetic_order": "antiferromagnetic"}, "notes_on_the_results": {"notes": ["At Au1, a coarser mesh of k-points changes the gradient by 8%.", "By Löwdin's projections in the DFT code, Au1's d orbitals hold 9.64 electrons, and dxy + dx²−y² − (dxz + dyz)/2 − dz² is +0.02, with z along the axis of Vzz; Au2's d orbitals hold 9.57 electrons, and dxy + dx²−y² − (dxz + dyz)/2 − dz² is +0.02, with z along the axis of Vzz. These counts move charge from anions to cations, so they compare only between sites with like neighbours, and to about 0.03 electron. A positive imbalance makes Vzz more positive, but uneven p orbitals, which aren't counted, often outweigh it.", "The gradient at Au1 and Au2 is less sure than the known error says. Those of linear gold(I) were 11 to 38% too small, and those of square-planar gold(III) up to 1.9 mm/s off, most of all where the measured one is near zero.", "At Gd1, Gd2, Mg and Al, a coarser mesh of k-points may change the gradient by up to a quarter, or by 0.04 × 10²¹ V/m² where it is small."]}, "run_times": {"this_property": ["r²SCAN single point with electric field gradients (18 atoms, 576 k-points, spin-polarised): 4.5 min on 16 vCPUs (Intel Xeon).", "r²SCAN single point with electric field gradients on a coarser k-mesh as a check (18 atoms, 240 k-points, spin-polarised): 3.9 min on 16 vCPUs (Intel Xeon).", "r²SCAN single point (18 atoms, 240 k-points, spin-polarised): 88 s on 16 vCPUs (AMD EPYC).", "Together these used 2.7 vCPU-hours."]}}